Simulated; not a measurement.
{"formula": "Lu3Al2", "space_group": "P4_2/mnm", "property": "Bader charges", "method": {"name": "r²SCAN, with Bader's analysis of the density", "program": "our DFT code", "known_error": "In our tests on over 100 crystals, our DFT code's and VASP's mean charges of an element differed by 0.01 e in the median, and by about 0.3 e at most, in perchlorates, where our DFT code's match a calculation with all the electrons."}, "notes": ["Sites are numbered by element in the order of the structure's list, and are given only where an element's atoms differ by 0.05 e or more.", "A Bader charge is not an oxidation state: in a salt it's usually smaller, and in an alloy it also counts how the atoms share the space.", "Our own script averages the atoms' charges, and gives any maximum of the density on a bond between two like atoms of a non-metal or metalloid to those atoms.", "Electrons between the atoms, as in an electride, count as an atom's unless the density has a maximum there."], "caution": "The crystal's structure or ground state is in some doubt; see the notes after the results.", "values": {"mean_charges_e": {"Lu": 1.05, "Al": -1.57}, "charges_of_unlike_sites_e": {"Lu1": 0.88, "Lu2": 1.21, "Lu3": 1.06}, "mean_basin_volumes_Å3": {"Lu": 20.2, "Al": 28.8}}, "structure": {"cell": {"a": 7.994, "c": 7.406}, "sites": [["Lu", "4d", 0, 0.5, 0.25], ["Lu", "4f", 0.1517, 0.1517, 0], ["Lu", "4g", 0.2984, 0.7016, 0], ["Al", "8j", 0.3804, 0.3804, 0.1998]], "relaxed_in": "r²SCAN", "starting_structure": "a calculated one from the Materials Project"}, "ground_state": {"method": "r²SCAN", "program": "our DFT code", "energy_above_hull_meV_per_atom": 8, "magnetic_order": "antiferromagnetic"}, "notes_on_the_results": {"notes": ["The remaining notes are on the crystal's structure and ground state.", "Learned potentials relaxed some other structures of this formula and put them higher, and DFT didn't calculate them, so one may still be lower.", "Only some starts reach its moments, and DFT often gives such a metal moments that the real one lacks, so this one's may not be real."]}, "run_times": {"this_property": ["Our DFT code, r²SCAN single point with Bader charges (20 atoms, 200 k-points, spin-polarised): 9.2 min on 16 vCPUs (AMD EPYC)."]}}